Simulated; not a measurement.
{"formula": "NdNiC2", "space_group": "Amm2", "property": "surface energy and work function", "of": {"face": "(1 0 0)", "termination": "half a plane of Nd, with NiC2 at 1.93 Å beneath it as cut"}, "method": {"name": "r²SCAN on a slab", "program": "our DFT code", "known_error": "In our r²SCAN tests, work functions were 0.2 eV too low on average and up to 0.7 (37 faces of 16 crystals), and five elements' mean surface energies within 21% of measurement; compounds' are untested."}, "notes": ["The slab has no spin, so any moment that Ni would take up at the face is left out.", "The surface stress is rough: in our test on one face of a metal, it went from 0.8 to 1.9 N/m with the mesh and the thickness.", "The cut leaves half of one plane on each side, and a face that ends in a whole plane can have very different values.", "The cut breaks 29.2 Nd–C (2.75 to 2.77 Å) and 21.9 Nd–Ni (3.04 to 3.05 Å) bonds per nm², for the two new faces together.", "The slab is bare and stoichiometric. A learned potential (PET-OMat) chose its cut and starting positions, from which r²SCAN relaxed it. A reconstruction may have been missed, and no other thickness was tried.", "The remaining notes are on the crystal's structure and ground state.", "Nd is calculated as trivalent, with its 4f electrons held in the core, so their moment and levels are left out. Its PAW file is pslibrary's, regenerated with an added f projector that was set by agreement with VASP."], "caution": "Some of these results are doubtful; see the notes after them.", "values": {"surface_energy_J_per_m2": 1.77, "work_function_eV": 2.59, "tensile_surface_stress_averaged_over_directions_N_per_m": 1.0, "outer_atoms_move_out_from_slab_middle_A": {"Nd": -0.3}}, "structure": {"cell": {"a": 3.856, "b": 4.51, "c": 6.084}, "sites": [["Nd", "2a", 0, 0, 0], ["Ni", "2b", 0.5, 0, 0.3886], ["C", "4e", 0.5, 0.1506, 0.6981]], "relaxed_in": "r²SCAN", "starting_structure": "a calculated one from the Materials Project", "slab": {"atoms": 32, "thickness_A": 15.4, "surface_cell": {"a": 4.51, "b": 6.08, "gamma": 90.0}}}, "ground_state": {"method": "r²SCAN", "program": "our DFT code", "energy_above_hull_meV_per_atom": 0, "magnetic_order_without_4f_moments": "none"}, "notes_on_the_results": {"notes": ["Those differ slightly, which adds to the error of any difference between the runs, and can by itself fail a check.", "Another cut of this face gives 1.74 J/m², as the mean of its two sides."]}, "run_times": {"this_property": ["The learned potential PET-OMat, first guess at the structure, which DFT may not use (4 atoms): 7 s on 4 vCPUs (AMD EPYC).", "The learned potential PET-OMat, screening and relaxations of candidate slabs, 3 runs (at most 112 atoms): from 25 s (1 face) to 2.2 min (12 faces) on 16 vCPUs, summing to 3.4 min.", "Our DFT code, r²SCAN relaxation in a fixed cell, 5 runs (cell with vacuum): from 32 s (16 atoms, 100 k-points, 5 steps) to 1.7 min (32 atoms, 48 k-points, 5 steps) on 16 vCPUs, summing to 5.2 min.", "Our DFT code, r²SCAN single point, 6 runs: from 20 s (8 atoms, 1,836 k-points) to 3.2 min (24 atoms, 150 k-points, cell with vacuum) on 16 vCPUs (Intel Xeon), summing to 8.6 min.", "Our DFT code, r²SCAN single point, 3 runs (4 atoms): from 47 s (3,825 k-points) to 1.8 min (3,750 k-points) on 4 vCPUs, summing to 4.0 min.", "Our DFT code, r²SCAN single point (32 atoms, 108 k-points, cell with vacuum): 3.9 min on 16 vCPUs (Intel Xeon).", "Together these used 5.9 vCPU-hours.", "These runs were for 5 cuts of its faces together."]}}